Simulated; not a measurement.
{"formula": "BaTi12S16", "space_group": "Cm", "property": "band gap", "method": {"name": "HSE06, without phonons or spin–orbit coupling", "program": "dft", "known_error": "In our tests HSE06 closed several narrow gaps, of up to 0.3 eV, and an optical one of 0.75 eV. A zero can also be false where the real crystal has a lower symmetry."}, "notes": ["The calculation keeps the crystal's symmetry, so it could miss a gap that needs orbitals or charges to order, or atoms to pair."], "values": {"band_gap_eV": 0.0}, "structure": {"cell": {"a": 18.901, "b": 6.858, "c": 9.451, "beta": 120}, "sites": [["Ba", "2a", -0.0004, 0, 0], ["Ti", "2a", 0.0673, 0, 0.4877], ["Ti", "2a", 0.1771, 0, 0.8644], ["Ti", "2a", 0.2565, 0, 0.6482], ["Ti", "2a", 0.5676, 0, 0.4862], ["Ti", "2a", 0.675, 0, 0.8628], ["Ti", "2a", 0.7552, 0, 0.6446], ["Ti", "4b", 0.2452, 0.2527, 0.3551], ["Ti", "4b", 0.3216, 0.247, 0.1335], ["Ti", "4b", 0.4323, 0.2482, 0.5079], ["S", "2a", 0.0239, 0, 0.6892], ["S", "2a", 0.1553, 0, 0.3585], ["S", "2a", 0.3218, 0, 0.9515], ["S", "2a", 0.3327, 0, 0.3326], ["S", "2a", 0.5235, 0, 0.6887], ["S", "2a", 0.6541, 0, 0.3552], ["S", "2a", 0.8198, 0, 0.9504], ["S", "2a", 0.8334, 0, 0.3317], ["S", "4b", 0.1664, 0.25, 0.6656], ["S", "4b", 0.1758, 0.2495, 0.0467], ["S", "4b", 0.3475, 0.2506, 0.6465], ["S", "4b", 0.4758, 0.2502, 0.3034]], "relaxed_in": "r²SCAN", "starting_structure": "a guess, made by putting other elements into another crystal's structure, and relaxing or resizing it with learned potentials"}, "ground_state": {"method": "r²SCAN", "program": "dft", "energy_above_hull_meV_per_atom": 0, "band_gap_eV": 0.0, "magnetic_order": "none"}, "run_times": {"this_property": ["HSE06 single point with band energies (29 atoms, 36 k-points, bands at 12 k-points): 1.9 min on 32 vCPUs (AMD EPYC).", "HSE06 single point (29 atoms, 36 k-points): 54 s on 32 vCPUs (AMD EPYC).", "Together these used 88 vCPU-minutes."]}}